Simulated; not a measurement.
{"formula": "C8H6BrNO3", "space_group": "P-1", "property": "relaxed structure and formation energy", "method": {"name": "r²SCAN+rVV10", "program": "dft", "known_error": "On molecular and organic crystals with hydrogen in our tests, none with a Hubbard U, it put 14 formation energies 0.1 eV per atom below their measured enthalpies, and made volumes 5% too small, on average. Its competing phases and elements may have used any of our builds. Put on one zero, their energies agreed within 0.13 meV per atom in nine of ten, but about one magnetic run in fifty ended in another state."}, "notes": ["The hull is built from a list of measured and predicted phases of these elements, in the same method. Most of those were relaxed by a learned potential and then loosely by DFT, which in a few left the potential's cell as it was.", "The formation energy leaves out zero-point energy, which matters with so much hydrogen.", "The cohesive energy is relative to free atoms, and not to free molecules.", "An organic compound can lie far above the hull and still keep, since its bonds change only over high barriers.", "The groups are judged by their atoms' distances, and leave out bonds to metals.", "A label such as C1 counts that element's sites, in the structure's order.", "The formation energy is relative to graphite, H₂ molecules, O₂ molecules, N₂ molecules and solid Br₂.", "Our list of phases has no other structure of this formula, so none was compared.", "In a crystal of molecules, the gap in r²SCAN+rVV10 was typically 35 to 45% narrower than by G₀W₀ in our tests."], "structure": {"cell": {"a": 8.595, "b": 8.615, "c": 11.615, "alpha": 75.24, "beta": 75.81, "gamma": 80.53}, "sites": [["C", "2i", 0.0801, 0.1853, 0.4131], ["C", "2i", 0.108, 0.1488, 0.5305], ["C", "2i", 0.1619, 0.0743, 0.7792], ["C", "2i", 0.1712, 0.101, 0.3277], ["C", "2i", 0.1924, 0.5757, 0.0614], ["C", "2i", 0.2179, 0.5257, 0.9533], ["C", "2i", 0.2287, 0.0264, 0.5635], ["C", "2i", 0.2503, 0.5435, 0.2647], ["C", "2i", 0.2622, 0.9793, 0.6885], ["C", "2i", 0.2789, 0.4888, 0.1488], ["C", "2i", 0.2911, 0.981, 0.3619], ["C", "2i", 0.3215, 0.9416, 0.478], ["C", "2i", 0.3242, 0.3919, 0.9295], ["C", "2i", 0.3538, 0.454, 0.3548], ["C", "2i", 0.3888, 0.3554, 0.1252], ["C", "2i", 0.4099, 0.3068, 0.0168], ["H", "2i", 0.0134, 0.7206, 0.6124], ["H", "2i", 0.0338, 0.2161, 0.5952], ["H", "2i", 0.0344, 0.0571, 0.7969], ["H", "2i", 0.1083, 0.6801, 0.0774], ["H", "2i", 0.1502, 0.1283, 0.2362], ["H", "2i", 0.1735, 0.203, 0.7441], ["H", "2i", 0.3393, 0.3549, 0.8448], ["H", "2i", 0.3609, 0.3237, 0.3674], ["H", "2i", 0.4141, 0.8459, 0.5026], ["H", "2i", 0.4596, 0.2876, 0.1906], ["H", "2i", 0.4763, 0.4892, 0.3232], ["H", "2i", 0.493, 0.2023, 0.9998], ["O", "2i", 0.0332, 0.732, 0.8826], ["O", "2i", 0.1503, 0.6564, 0.2839], ["O", "2i", 0.155, 0.5705, 0.7648], ["O", "2i", 0.356, 0.9259, 0.1706], ["O", "2i", 0.3654, 0.8694, 0.7139], ["O", "2i", 0.4973, 0.7913, 0.302], ["N", "2i", 0.1293, 0.616, 0.8605], ["N", "2i", 0.3882, 0.8934, 0.2717], ["Br", "2i", 0.2267, 0.0114, 0.934], ["Br", "2i", 0.2723, 0.502, 0.514]], "relaxed_in": "r²SCAN+rVV10", "before_relaxation": {"source": "a measured one from the Crystallography Open Database", "space_group": "P-1", "cell": {"a": 8.826, "b": 8.865, "c": 11.678, "alpha": 74.69, "beta": 75.17, "gamma": 78.68}, "sites": [["C", "2i", 0.0816, 0.1799, 0.4154], ["C", "2i", 0.1098, 0.1459, 0.5319], ["C", "2i", 0.1639, 0.0758, 0.7794], ["C", "2i", 0.1708, 0.0973, 0.3319], ["C", "2i", 0.1916, 0.5752, 0.0583], ["C", "2i", 0.2199, 0.5256, 0.9526], ["C", "2i", 0.2294, 0.0263, 0.5648], ["C", "2i", 0.2451, 0.5401, 0.263], ["C", "2i", 0.264, 0.981, 0.6892], ["C", "2i", 0.2773, 0.4876, 0.1467], ["C", "2i", 0.2895, 0.9778, 0.3663], ["C", "2i", 0.3214, 0.939, 0.4807], ["C", "2i", 0.3255, 0.3934, 0.928], ["C", "2i", 0.35, 0.4532, 0.3539], ["C", "2i", 0.3864, 0.3548, 0.1234], ["C", "2i", 0.4091, 0.3087, 0.0142], ["H", "2i", 0.0004, 0.7386, 0.6064], ["H", "2i", 0.0474, 0.2044, 0.5892], ["H", "2i", 0.0515, 0.0626, 0.7923], ["H", "2i", 0.1171, 0.6653, 0.0718], ["H", "2i", 0.1522, 0.1209, 0.252], ["H", "2i", 0.1733, 0.1891, 0.7451], ["H", "2i", 0.3393, 0.3626, 0.8536], ["H", "2i", 0.3569, 0.3379, 0.3633], ["H", "2i", 0.4027, 0.8562, 0.502], ["H", "2i", 0.4452, 0.2961, 0.1824], ["H", "2i", 0.4582, 0.4818, 0.3209], ["H", "2i", 0.4825, 0.2184, 0.9995], ["O", "2i", 0.034, 0.7309, 0.881], ["O", "2i", 0.1433, 0.6476, 0.2831], ["O", "2i", 0.161, 0.5778, 0.7624], ["O", "2i", 0.3515, 0.9156, 0.1781], ["O", "2i", 0.3683, 0.875, 0.7146], ["O", "2i", 0.4973, 0.7908, 0.3052], ["N", "2i", 0.1323, 0.6185, 0.8594], ["N", "2i", 0.3867, 0.8869, 0.2772], ["Br", "2i", 0.2267, 0.0116, 0.9339], ["Br", "2i", 0.2708, 0.5031, 0.5095]]}}, "values": {"formation_energy_eV_per_atom": -0.139, "energy_above_hull_meV_per_atom": 438, "cohesive_energy_eV_per_atom": 4.9, "band_gap_eV": 2.68, "gap_is_direct": true, "least_direct_gap_eV": 2.68, "density_g_per_cm3": 2.02, "volume_Å3_per_atom": 10.55, "magnetic_order": "none", "covalent_groups_of_non_metals_per_formula_unit": {"C8H6BrNO3": 1}, "dimensions_of_bonding": 0, "is_polar": false, "nearest_neighbours_Å": {"C–H": 1.08, "C–O": 1.21, "O–N": 1.22, "C–C": 1.38, "C–Br": 1.93}, "neighbours": {"C1, C2, C4, C5, C12, C13, C15 and C16": "1 H at 1.08 Å and 2 C at 1.38 to 1.40 Å (C–C–C 118 to 121°)", "C3 and C14": "2 H at 1.09 Å (108° apart), 1 C at 1.51 to 1.52 Å and 1 Br at 1.93 Å (C–C–Br 112°)", "C6 and C11": "2 C at 1.38 to 1.39 Å and 1 N at 1.46 Å", "C7 and C10": "3 C at 1.39 to 1.49 Å", "C8 and C9": "1 O at 1.21 to 1.22 Å and 2 C at 1.49 to 1.52 Å", "H1, H2, H3, H4, H5, H6, H7, H8, H9, H10, H11 and H12": "1 C at 1.08 to 1.09 Å", "O1, O3, O4 and O6": "1 N at 1.22 to 1.23 Å", "O2 and O5": "1 C at 1.21 to 1.22 Å", "N1 and N2": "2 O at 1.22 to 1.23 Å (124° apart) and 1 C at 1.46 Å", "Br1 and Br2": "1 C at 1.93 Å"}, "lowest_mixture_of_other_formulas": [{"formula": "C", "share_of_atoms": 0.368}, {"formula": "NH4Br", "space_group": "P-43m", "share_of_atoms": 0.316, "formation_energy_eV_per_atom": -0.6, "structure_is_from": "the Materials Project"}, {"formula": "CO2", "space_group": "Pa-3", "share_of_atoms": 0.158, "formation_energy_eV_per_atom": -1.384, "structure_is_from": "the Materials Project"}, {"formula": "H2O", "space_group": "R-3", "share_of_atoms": 0.158, "formation_energy_eV_per_atom": -1.067, "structure_is_from": "the Materials Project"}], "energy_above_that_mixture_meV_per_atom": 438}, "measured": ["Measured at 123 K: a = 8.826 Å, b = 8.865 Å, c = 11.678 Å, α = 74.69°, β = 75.17° and γ = 78.68° (Jasinski et al., Acta Crystallographica E, 2011; COD 2228881). The relaxed volume is 5.0% smaller. In the measured cell, the relaxed fractional coordinates put every atom but H within 0.12 Å of its measured place, and every H within 0.20 Å. A measured place of H is often rough, above all where it was found with X-rays, which hardly see H and put it too near the atom that it is bonded to."], "notes_on_the_results": {"notes": ["DFT reaches this structure both by itself and after a learned potential has taken the relaxation's first steps. No distortion of lower symmetry was looked for, except any that an order of spins or orbitals brings, so the crystal may be unstable against one.", "Its volume ends 5% smaller than in the measured structure from which it began. The calculation leaves out thermal and zero-point expansion.", "The strongest bonds, judged by their lengths, form separate C₈H₆O₃NBr groups, and the shortest contact between those is H–O at 2.17 Å. Between atoms other than H it is O–O at 2.98 Å.", "No moments survive from a start with parallel spins.", "The band gap is direct, at a point near k = (0.44, 0.47, 0.22). The conduction bands are as low at the zone-boundary point k = (0.5, 0.5, 0), to within 0.01 eV. Here k is in the reciprocal axes of the conventional cell."]}, "run_times": {"relaxation_and_ground_state": ["The learned potential PET-MAD, first guess at the structure, which DFT may not use (76 atoms): 54 s on 4 vCPUs (AMD EPYC).", "r²SCAN+rVV10 single point, 2 runs (76 atoms, 12 k-points, spin-polarised): 10 to 15 s each on 16 vCPUs (AMD EPYC).", "r²SCAN+rVV10 relaxation, 4 runs (76 atoms): from 10 s (18 k-points, 2 steps) to 31 s (12 k-points, 14 steps) on 16 vCPUs (AMD EPYC), summing to 70 s.", "r²SCAN+rVV10 single point with band energies, 2 runs (76 atoms, 18 k-points): 17 s (bands at 55 k-points) and 26 s (bands at 96 k-points) on 16 vCPUs (AMD EPYC).", "Together these used 40 vCPU-minutes."]}}